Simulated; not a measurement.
{"formula": "AgHg2BS4", "space_group": "Pmn2_1", "property": "effective masses", "method": {"name": "r²SCAN without spin–orbit coupling or phonons, as the bare bands' conductivity masses, averaged over each edge's carriers at 300 K", "program": "The DFT code and BoltzTraP2 26.3.1", "known_error": "In our tests against HSE06 with spin–orbit coupling, r²SCAN's mean masses were 8% off for the electrons of 12 semiconductors and 13% off for the holes of nine, which were mostly too light."}, "notes": ["A carrier's mass is the harmonic mean over directions.", "The distance to the next band is the least at one k-point, among the states within 0.1 eV of the edge.", "Coordinates of k are in the reciprocal axes of the conventional cell.", "The remaining notes are on the crystal's structure and ground state.", "r²SCAN puts Cu's and Ag's filled d levels too high, so such a compound's gap is typically 0.6 to 1.1 eV too narrow, and can close."], "values": {"electron_mass_mₑ": 0.15, "electron_masses_by_direction_mₑ": {"along c": 0.13, "along a": 0.16, "along b": 0.18}, "electron_density_of_states_mass_mₑ": 0.15, "effective_density_of_conduction_states_at_300_K_per_cm3": 1.4e+18, "conduction_bottom_at": "Γ", "distance_to_the_next_conduction_band_eV": 0.76, "hole_mass_mₑ": 1.2, "hole_masses_by_direction_mₑ": {"along b": 0.83, "along c": 1.4, "along a": 1.5}, "hole_density_of_states_mass_mₑ": 1.9, "effective_density_of_valence_states_at_300_K_per_cm3": 6.4e+19, "valence_top_at": "near k = (0.11, 0, 0)", "distance_to_the_next_valence_band_eV": 0.0}, "structure": {"cell": {"a": 7.796, "b": 6.621, "c": 6.456}, "sites": [["Ag", "2a", 0, 0.148, 0], ["Hg", "4b", 0.2432, 0.2992, 0.4694], ["B", "2a", 0, 0.8108, 0.4944], ["S", "2a", 0, 0.0816, 0.6084], ["S", "2a", 0, 0.8099, 0.1947], ["S", "4b", 0.2088, 0.6784, 0.5848]], "relaxed_in": "r²SCAN", "starting_structure": "a calculated one from the Alexandria database"}, "ground_state": {"method": "r²SCAN", "program": "dft", "energy_above_hull_meV_per_atom": 29, "magnetic_order": "none"}, "notes_on_the_results": {"notes": ["The valence band comes within 0.02 eV of its top at Γ too."]}, "run_times": {"this_property": ["r²SCAN single point with band energies, 6 runs (16 atoms, 72 k-points): from 12 s (bands at 39 k-points) to 42 s (bands at 320 k-points) on 16 vCPUs (AMD EPYC), summing to 2.8 min.", "r²SCAN single point with band energies (16 atoms, 72 k-points, bands at 1 k-point): 19 s on 4 vCPUs (AMD EPYC).", "BoltzTraP2, band interpolation and Boltzmann transport (16 atoms, 6 bands, 552 irreducible k-points): 11 s on 4 vCPUs (AMD EPYC).", "Together these used 47 vCPU-minutes."]}}